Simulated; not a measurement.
{"formula": "Zn2GaO2N", "space_group": "Cmc2_1", "property": "point defect", "of": {"defect": "Si on Ga's site"}, "method": {"name": "r²SCAN supercell at one k-point, searched from several starting structures in PBEsol, corrected for its size, and set against HSE06's band edges", "program": "VASP 6.6.1, with our DFT code for the band edges and the permittivity, and pydefect 0.10.1 for the correction", "known_error": "Twenty donors' levels were 0.15 eV from measured ones on average, but the seven deeper than 0.1 eV were 0.4 off and the worst 1.4; formation energies were 0.5 eV off for Schottky and Frenkel pairs, nearly all in halides, and a like calculation of neutral oxygen vacancies was 0.8 eV off."}, "notes": ["Charges from +1 to −1 were calculated, in a supercell of 72 atoms whose images lie 9.6 Å apart. There, at one mean-value k-point, away from Γ, VASP relaxed eleven defect structures with PBEsol, and then, with r²SCAN, the best at each charge that the defect held. A relaxation stops, often at its first step in the second functional, once it is predicted to gain under 4 meV more in the first or 8 meV in the second, and that gain is counted. One that runs out of steps may have up to 50 meV left. The size correction (after Kumagai and Oba) uses a static permittivity of 9.2 to 10.6 by axis.", "The remaining notes are on the crystal's structure and ground state.", "The gap of an oxide of Zn, Cd, In or tetravalent Sn in r²SCAN is often half the real one."], "caution": "Some of these results are doubtful; see the notes after them.", "values": {"host_band_gap_eV": 2.64, "stable_charges": [1, 0], "transition_levels": [{"charges": "+1/0", "above_valence_band_eV": 2.61, "below_conduction_band_eV": 0.03, "kind": "shallow donor"}], "formation_energy_with_fermi_level_at_valence_band_top_eV": {"+1": -2.11, "0": 0.5}, "formation_energy_with_fermi_level_in_mid_gap_eV": -0.79, "growth_for_these_energies": {"chemical_potentials_from_elements_at_0_K_eV": {"Si": -2.75, "Ga": -0.5}, "in_equilibrium_with": ["the phases into which the crystal would decompose, in its place", "elemental Zn", "solid ZnO from the Materials Project", "solid ZnGaON from our own calculations", "solid ZnGa₂O₄ from the Materials Project", "solid Zn₂SiO₄ from the Materials Project"]}}, "structure": {"cell": {"a": 9.607, "b": 5.59, "c": 5.229}, "sites": [["Zn", "8b", 0.1613, 0.1707, 0], ["Ga", "4a", 0, 0.3443, 0.4941], ["O", "8b", 0.1602, 0.1729, 0.6118], ["N", "4a", 0, 0.3433, 0.1331]], "relaxed_in": "r²SCAN", "starting_structure": "a calculated one from the Alexandria database"}, "ground_state": {"method": "r²SCAN", "program": "our DFT code", "energy_above_hull_meV_per_atom": 18, "magnetic_order": "none"}, "notes_on_the_results": {"notes": ["Aligned by the mean electrostatic potential, HSE06's valence-band top lies 0.74 eV below r²SCAN's, and its conduction-band bottom 0.33 eV above r²SCAN's, whose gap is 1.57 eV with the supercell's settings. Unless it is said below, a deep level stays put while those edges move, so its depth changes by that edge's shift.", "The level (+1/0) is shallow: no deeper state of its electron was found by a search that began in PBEsol, and a hydrogen-like model with a calculated band mass of 0.2 free-electron masses binds it by roughly 0.028 eV.", "At a charge of +1, it has 2 O at 1.70 Å and 2 N at 1.73 Å, where Ga had 2 N at 1.89 Å and 2 O at 1.91 Å.", "By these energies the crystal can't form from N₂ and O₂ at 1000 K and 1 bar (−1.03 eV for N and −1.10 eV for O), so, of the growths that its competing phases allow, the one that needs the least of those gases is taken, whether or not it is the best. These energies put the crystal 18 meV per atom above its competing phases of other formulas, which is within the functional's error, so it is taken as level with them, which narrows the chemical potentials' range or fixes them.", "At a charge of −1 the extra electrons spread widely from each of the search's usual starting structures that settled in PBEsol, whose conduction band lies too low. So four distorted starting structures were relaxed again at a k-point where that band lies 1.26 eV higher. The lowest structure that kept those electrons localised was relaxed in r²SCAN at the usual k-point, and kept them there too.", "With the Fermi level at the valence-band top, the formation energy is 6.54 eV at a charge of −1. By these runs that charge is never stable, and in a larger cell the defect may not keep it.", "With the Fermi level less than 2.11 eV above the valence-band top its energy is below zero, so it would form until it had pushed the Fermi level back.", "Only the nearest neighbours are listed, so longer bonds may be left out. HSE06 often makes so wide a gap too narrow, by a few tenths of an eV or, in the widest, by over 2 eV, so levels may lie further from one edge or both than is given, and one just inside the true gap may be missed. The edges' error also passes into the formation energies of charged states, and of those with a shallow or localised carrier."]}, "run_times": {"this_property": ["Our DFT code, r²SCAN single point (12 atoms, 72 k-points): 18 s on 4 vCPUs (AMD EPYC 7R43).", "Our DFT code, HSE06 single point (12 atoms, 64 k-points): 21 s on 16 vCPUs (AMD EPYC).", "Our DFT code, r²SCAN single point with band energies (12 atoms, 126 k-points, bands at 4 k-points): 10 s on 4 vCPUs (Intel Xeon Platinum 8375C).", "Our DFT code, r²SCAN DFPT Γ-point phonons, permittivity and Born charges with their ground state (12 atoms, 5×5×5 k-mesh, further k-points of its own for the field's response): 4.1 min on 4 vCPUs (Intel Xeon Platinum 8488C).", "pydefect, finite-size charge corrections, 11 runs: 2 to 3 s each on 4 vCPUs (AMD EPYC), summing to 27 s.", "Its runs, timed or not, include those on the perfect crystal, and any on an element, but not those behind its hull of competing phases."]}}